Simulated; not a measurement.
{"formula": "Y2CoTiO6", "space_group": "P2_1/c", "property": "electronic permittivity and Born charges", "method": {"name": "HSE06 perturbation theory, with the ions held, on the structure from r²SCAN+U (U = 2.3 eV on Co and 1.4 eV on Ti), in its magnetic order", "program": "dft", "known_error": "In our tests of HSE06 on 15 magnetic insulators, beside four in which it gave no value or didn't finish, the electronic permittivity was typically 6% from the measured one, and no crystal's mean error was much over 10%, except in two compounds of Eu, whose values were 20 and 51% too high."}, "notes": ["The indices and the reflectance, at normal incidence, hold well below the gap and above the vibrations, and the polarisability is by Clausius and Mossotti's relation. A single permittivity is a mean over directions, and the single index and the reflectance follow from the mean electronic permittivity. The principal indices are listed lowest first, and the birefringence is their spread.", "Tensors have x along a and y in the plane of a and b, and a Born tensor is that of the atom at its site's listed position, with a row for each direction of the field. An element's sites are numbered in the structure's order.", "The structure's stability wasn't tested in HSE06.", "The remaining notes are on the crystal's structure and ground state.", "In our tests on oxides, the gap in r²SCAN with a U missed measured ones by 0.5 eV on average, and was about as often too wide as too narrow.", "r²SCAN+U can choose the wrong magnetic order, or give one to a crystal that really has none."], "values": {"electronic_permittivity": 4.63, "refractive_index": 2.15, "principal_refractive_indices": [2.119, 2.156, 2.178], "birefringence": 0.059, "reflectance_below_the_gap": 0.133, "electronic_polarisability_Å3_per_formula_unit": 14.9, "electronic_permittivity_tensor": [[4.63, 0, 0.05], [0, 4.74, 0], [0.05, 0, 4.51]], "born_charges_e": [{"site": "Y", "mean": 3.86, "tensor": [[3.98, 0.2, 0.13], [0.17, 3.99, 0.03], [-0.09, 0.24, 3.63]]}, {"site": "Co", "mean": 2.31, "tensor": [[2.17, 0.2, -0.12], [-0.05, 2.48, -0.06], [0.24, 0.03, 2.28]]}, {"site": "Ti", "mean": 5.48, "tensor": [[5.47, 0.27, 0.19], [0.16, 5.58, -0.14], [0.08, -0.05, 5.38]]}, {"site": "O1", "mean": -2.57, "tensor": [[-2.99, 0.54, -0.21], [0.57, -2.63, 0.09], [-0.22, -0.01, -2.09]]}, {"site": "O2", "mean": -2.6, "tensor": [[-2.4, -0.61, -0.32], [-0.58, -3.3, -0.52], [-0.26, -0.47, -2.09]]}, {"site": "O3", "mean": -2.59, "tensor": [[-2.42, 0.3, 0.36], [0.38, -2.09, 0.24], [0.41, 0.23, -3.27]]}]}, "structure": {"cell": {"a": 5.292, "b": 5.631, "c": 9.242, "beta": 124.21}, "sites": [["Y", "4e", 0.227, 0.0706, 0.7476], ["Co", "2a", 0, 0, 0], ["Ti", "2d", 0.5, 0, 0.5], ["O", "4e", 0.1445, 0.1858, 0.4445], ["O", "4e", 0.2549, 0.7065, 0.4353], ["O", "4e", 0.3766, 0.046, 0.2582]], "relaxed_in": "r²SCAN+U (U = 2.3 eV on Co and 1.4 eV on Ti)", "starting_structure": "a calculated one from the Alexandria database"}, "ground_state": {"method": "r²SCAN+U", "program": "dft", "energy_above_hull_meV_per_atom": 0, "magnetic_order": "antiferromagnetic"}, "run_times": {"this_property": ["HSE06 single point (40 atoms, 9 k-points, spin-polarised): 11 min on 16 vCPUs (AMD EPYC).", "HSE06 DFPT permittivity and Born charges with their ground state (40 atoms, 9 k-points, further k-points of its own for the field's response, spin-polarised): 8.3 min on 32 vCPUs (Intel Xeon).", "Together these used 7.2 vCPU-hours."]}}